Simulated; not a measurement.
{"formula": "C15H16BrNO5", "space_group": "P-1", "property": "electric field gradients and quadrupole couplings", "method": {"name": "r²SCAN+rVV10", "program": "dft", "known_error": "In our tests on 74 crystals, 83 quadrupole couplings of various elements lay typically 10% from the measured ones, and within 25% four times in five, though small ones can be far off."}, "notes": ["The gradients are for atoms at rest. Vzz is the tensor's principal value of largest size. A coupling is the size of eQVzz/h, for the isotope's tabulated quadrupole moment Q (Stone, IAEA, INDC(NDS)-0833, 2021). A site's number counts its element's sites in the structure's order.", "Our tests had no ²H, and no ¹⁴N in a molecule. Where water or a CH₃, NH₃ or NH₄ group turns, a measured coupling is an average, and can be far smaller.", "The remaining notes are on the crystal's structure and ground state.", "In a crystal of molecules, the gap in r²SCAN+rVV10 was typically 35 to 45% narrower than by G₀W₀ in our tests."], "caution": "Some of these results are doubtful; see the notes after them.", "structure": {"cell": {"a": 8.185, "b": 10.471, "c": 10.331, "alpha": 96.78, "beta": 114.97, "gamma": 104.92}, "sites": [["C", "2i", 0.0183, 0.282, 0.2055], ["C", "2i", 0.045, 0.7761, 0.0641], ["C", "2i", 0.0745, 0.8128, 0.9483], ["C", "2i", 0.1139, 0.7896, 0.5632], ["C", "2i", 0.1364, 0.8687, 0.2022], ["C", "2i", 0.1255, 0.6699, 0.7655], ["C", "2i", 0.1944, 0.4023, 0.236], ["C", "2i", 0.179, 0.7026, 0.6632], ["C", "2i", 0.2015, 0.5786, 0.8513], ["C", "2i", 0.197, 0.944, 0.9733], ["C", "2i", 0.256, 0.9984, 0.2231], ["C", "2i", 0.2882, 0.0383, 0.11], ["C", "2i", 0.3502, 0.5268, 0.8322], ["C", "2i", 0.3586, 0.1882, 0.786], ["C", "2i", 0.4129, 0.3276, 0.7598], ["H", "2i", 0.023, 0.8398, 0.5841], ["H", "2i", 0.034, 0.7262, 0.4491], ["H", "2i", 0.0705, 0.2228, 0.284], ["H", "2i", 0.048, 0.3247, 0.9502], ["H", "2i", 0.1142, 0.8389, 0.2919], ["H", "2i", 0.1668, 0.4596, 0.1531], ["H", "2i", 0.2383, 0.8665, 0.5695], ["H", "2i", 0.2125, 0.1246, 0.7037], ["H", "2i", 0.2206, 0.9738, 0.8838], ["H", "2i", 0.281, 0.6605, 0.6496], ["H", "2i", 0.3145, 0.3677, 0.2514], ["H", "2i", 0.3698, 0.1977, 0.896], ["H", "2i", 0.3798, 0.1408, 0.1269], ["H", "2i", 0.3967, 0.3228, 0.649], ["H", "2i", 0.4569, 0.1375, 0.7787], ["H", "2i", 0.442, 0.608, 0.1589], ["O", "2i", 0.1583, 0.5445, 0.945], ["O", "2i", 0.2514, 0.6166, 0.3738], ["O", "2i", 0.3048, 0.4616, 0.491], ["O", "2i", 0.2803, 0.3935, 0.7715], ["O", "2i", 0.5141, 0.6018, 0.8796], ["N", "2i", 0.2566, 0.5015, 0.3781], ["Br", "2i", 0.3798, 0.1268, 0.4112]], "relaxed_in": "r²SCAN+rVV10", "starting_structure": "a measured one from the Crystallography Open Database"}, "values": {"sites": {"C1": {"Vzz_1e21_V_per_m2": -1.27, "asymmetry": 0.55}, "C2": {"Vzz_1e21_V_per_m2": 3.11, "asymmetry": 0.16}, "C3": {"Vzz_1e21_V_per_m2": 2.37, "asymmetry": 0.72}, "C4": {"Vzz_1e21_V_per_m2": 0.75, "asymmetry": 0.44}, "C5": {"Vzz_1e21_V_per_m2": 2.54, "asymmetry": 0.23}, "C6": {"Vzz_1e21_V_per_m2": 1.71, "asymmetry": 0.97}, "C7": {"Vzz_1e21_V_per_m2": 4.22, "asymmetry": 0.44}, "C8": {"Vzz_1e21_V_per_m2": 4.72, "asymmetry": 0.17}, "C9": {"Vzz_1e21_V_per_m2": 4.41, "asymmetry": 0.19}, "C10": {"Vzz_1e21_V_per_m2": 2.7, "asymmetry": 0.15}, "C11": {"Vzz_1e21_V_per_m2": -3.53, "asymmetry": 0.75}, "C12": {"Vzz_1e21_V_per_m2": 2.53, "asymmetry": 0.23}, "C13": {"Vzz_1e21_V_per_m2": 3.46, "asymmetry": 0.93}, "C14": {"Vzz_1e21_V_per_m2": 0.7, "asymmetry": 0.48}, "C15": {"Vzz_1e21_V_per_m2": 5.47, "asymmetry": 0.18}, "H1": {"Vzz_1e21_V_per_m2": 2.82, "asymmetry": 0.04, "isotope": "2H", "quadrupole_coupling_size_MHz": 0.195, "highest_NQR_line_MHz": 0.149}, "H2": {"Vzz_1e21_V_per_m2": 2.71, "asymmetry": 0.04, "isotope": "2H", "quadrupole_coupling_size_MHz": 0.188, "highest_NQR_line_MHz": 0.142}, "H3": {"Vzz_1e21_V_per_m2": 2.69, "asymmetry": 0.02, "isotope": "2H", "quadrupole_coupling_size_MHz": 0.186, "highest_NQR_line_MHz": 0.14}, "H4": {"Vzz_1e21_V_per_m2": 2.78, "asymmetry": 0.09, "isotope": "2H", "quadrupole_coupling_size_MHz": 0.192, "highest_NQR_line_MHz": 0.148}, "H5": {"Vzz_1e21_V_per_m2": 2.93, "asymmetry": 0.07, "isotope": "2H", "quadrupole_coupling_size_MHz": 0.202, "highest_NQR_line_MHz": 0.155}, "H6": {"Vzz_1e21_V_per_m2": 2.67, "asymmetry": 0.09, "isotope": "2H", "quadrupole_coupling_size_MHz": 0.185, "highest_NQR_line_MHz": 0.143}, "H7": {"Vzz_1e21_V_per_m2": 2.73, "asymmetry": 0.03, "isotope": "2H", "quadrupole_coupling_size_MHz": 0.189, "highest_NQR_line_MHz": 0.143}, "H8": {"Vzz_1e21_V_per_m2": 2.81, "asymmetry": 0.04, "isotope": "2H", "quadrupole_coupling_size_MHz": 0.194, "highest_NQR_line_MHz": 0.147}, "H9": {"Vzz_1e21_V_per_m2": 2.87, "asymmetry": 0.08, "isotope": "2H", "quadrupole_coupling_size_MHz": 0.199, "highest_NQR_line_MHz": 0.153}, "H10": {"Vzz_1e21_V_per_m2": 2.7, "asymmetry": 0.05, "isotope": "2H", "quadrupole_coupling_size_MHz": 0.186, "highest_NQR_line_MHz": 0.142}, "H11": {"Vzz_1e21_V_per_m2": 2.68, "asymmetry": 0.08, "isotope": "2H", "quadrupole_coupling_size_MHz": 0.185, "highest_NQR_line_MHz": 0.142}, "H12": {"Vzz_1e21_V_per_m2": 2.78, "asymmetry": 0.03, "isotope": "2H", "quadrupole_coupling_size_MHz": 0.192, "highest_NQR_line_MHz": 0.146}, "H13": {"Vzz_1e21_V_per_m2": 2.82, "asymmetry": 0.08, "isotope": "2H", "quadrupole_coupling_size_MHz": 0.195, "highest_NQR_line_MHz": 0.15}, "H14": {"Vzz_1e21_V_per_m2": 2.7, "asymmetry": 0.07, "isotope": "2H", "quadrupole_coupling_size_MHz": 0.187, "highest_NQR_line_MHz": 0.143}, "H15": {"Vzz_1e21_V_per_m2": 2.77, "asymmetry": 0.03, "isotope": "2H", "quadrupole_coupling_size_MHz": 0.191, "highest_NQR_line_MHz": 0.145}, "H16": {"Vzz_1e21_V_per_m2": 2.64, "asymmetry": 0.07, "isotope": "2H", "quadrupole_coupling_size_MHz": 0.182, "highest_NQR_line_MHz": 0.14}, "O1": {"Vzz_1e21_V_per_m2": -18.1, "asymmetry": 0.26, "isotope": "17O", "quadrupole_coupling_size_MHz": 11.2, "highest_NQR_line_MHz": 3.31}, "O2": {"Vzz_1e21_V_per_m2": -23.4, "asymmetry": 0.5, "isotope": "17O", "quadrupole_coupling_size_MHz": 14.5, "highest_NQR_line_MHz": 4.16}, "O3": {"Vzz_1e21_V_per_m2": -22.0, "asymmetry": 0.62, "isotope": "17O", "quadrupole_coupling_size_MHz": 13.6, "highest_NQR_line_MHz": 3.84}, "O4": {"Vzz_1e21_V_per_m2": 14.9, "asymmetry": 0.3, "isotope": "17O", "quadrupole_coupling_size_MHz": 9.22, "highest_NQR_line_MHz": 2.72}, "O5": {"Vzz_1e21_V_per_m2": -14.4, "asymmetry": 0.01, "isotope": "17O", "quadrupole_coupling_size_MHz": 8.89, "highest_NQR_line_MHz": 2.67}, "N": {"Vzz_1e21_V_per_m2": -3.38, "asymmetry": 0.13, "isotope": "14N", "quadrupole_coupling_size_MHz": 1.67, "highest_NQR_line_MHz": 1.31}, "Br": {"Vzz_1e21_V_per_m2": 72.3, "asymmetry": 0.08, "Vzz_axis": "towards a neighbouring C", "isotope": "79Br", "quadrupole_coupling_size_MHz": 539, "highest_NQR_line_MHz": 270}}}, "ground_state": {"method": "r²SCAN+rVV10", "program": "dft", "energy_above_hull_meV_per_atom": 335, "magnetic_order": "none"}, "notes_on_the_results": {"notes": ["By Löwdin's projections, Br's p orbital along the axis of Vzz holds 1.21 electrons, and the two across it 1.94 each on average. These counts move charge from anions to cations, so they compare only between sites with like neighbours, and to about 0.03 electron. In our tests such counts followed large changes of a gradient, but not always those of about 10%.", "Where the asymmetry is near 1, Vzz's sign and axis say little.", "The remaining notes are on the crystal's structure and ground state.", "Its volume ends 9% smaller than in the measured structure from which it began. The calculation leaves out thermal and zero-point expansion."]}, "run_times": {"this_property": ["r²SCAN+rVV10 single point with electric field gradients (76 atoms, 60 k-points): 42 s on 16 vCPUs (Intel Xeon).", "r²SCAN+rVV10 single point (76 atoms, 60 k-points): 84 s on 16 vCPUs (Intel Xeon).", "Together these used 34 vCPU-minutes."]}}